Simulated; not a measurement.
{"formula": "V4AuSnC2", "space_group": "P-6m2", "property": "Bader charges", "method": {"name": "r²SCAN, with Bader's analysis of the density", "program": "our DFT code", "known_error": "In our tests on over 100 crystals, our DFT code's and VASP's mean charges of an element differed by 0.01 e in the median, and by about 0.3 e at most, in perchlorates, where our DFT code's match a calculation with all the electrons."}, "notes": ["Sites are numbered by element in the order of the structure's list, and are given only where an element's atoms differ by 0.05 e or more.", "A Bader charge is not an oxidation state: in a salt it's usually smaller, and in an alloy it also counts how the atoms share the space.", "Our own script averages the atoms' charges, and gives any maximum of the density on a bond between two like atoms of a non-metal or metalloid to those atoms.", "Electrons between the atoms, as in an electride, count as an atom's unless the density has a maximum there.", "The values leave out spin–orbit coupling."], "caution": "The crystal's structure or ground state is in some doubt; see the notes after the results.", "structure": {"cell": {"a": 3.016, "c": 13.083}, "sites": [["V", "2g", 0, 0, 0.3269], ["V", "2h", "1/3", "2/3", 0.1678], ["Au", "1a", 0, 0, 0], ["Sn", "1d", "1/3", "2/3", 0.5], ["C", "2i", "2/3", "1/3", 0.2459]], "relaxed_in": "r²SCAN", "starting_structure": "a calculated one from the Open Quantum Materials Database"}, "values": {"mean_charges_e": {"V": 1.29, "Au": -0.9, "Sn": -0.61, "C": -1.84}, "charges_of_unlike_sites_e": {"V1": 1.21, "V2": 1.38}, "mean_basin_volumes_Å3": {"V": 9.4, "Au": 21.5, "Sn": 22.0, "C": 11.1}}, "ground_state": {"method": "r²SCAN", "program": "our DFT code", "energy_above_hull_meV_per_atom": 65, "magnetic_order": "antiferromagnetic", "kind_of_order_is_decided_in_this_method": false}, "notes_on_the_results": {"notes": ["The remaining notes are on the crystal's structure and ground state.", "The magnetic order is undecided, since the lowest states are too close to rank with confidence. DFT often gives a metal weak moments that the real one lacks, so this one's may not be real."]}, "run_times": {"this_property": ["Our DFT code, r²SCAN single point with Bader charges (16 atoms, 512 k-points, spin-polarised): 84 s on 16 vCPUs (AMD EPYC)."]}}